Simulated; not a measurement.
{"formula": "EuH2", "space_group": "Pnma", "property": "Raman spectrum", "method": {"name": "harmonic modes at Γ, from force constants by displacements in r²SCAN", "program": "The DFT code, with our own scripts for the modes and their symmetries", "known_error": "In our tests on 11 magnets with a gap, ten of them with a U, half of 62 measured Raman lines were met within 1.2%, and nine in ten within 3.8%."}, "notes": ["Only a few kinds of bond are examined in naming a mode's motion, so it may also stretch others.", "Scattering by magnons is left out.", "The remaining notes are on the crystal's structure and ground state.", "r²SCAN can make the volume of a compound of divalent Eu 5% too small.", "r²SCAN puts europium's filled 4f states too high, so the real gap may be much wider than r²SCAN's.", "r²SCAN can choose the wrong magnetic order, or give one to a crystal that really has none."], "caution": "The crystal's structure or ground state is in some doubt; see the notes after the results.", "values": {"lines_allowed_by_symmetry": 18, "strongest_line_cm-1": null, "strongest_line_percent_of_area": null, "strongest_line_efficiency_1e-9_per_cm_per_sr": null, "total_efficiency_1e-9_per_cm_per_sr": null, "lines": [{"frequency_cm-1": 75, "symmetry": "B3g", "kinetic_energy_and_motion": "Eu 100%"}, {"frequency_cm-1": 76, "symmetry": "Ag", "kinetic_energy_and_motion": "Eu 100%"}, {"frequency_cm-1": 91, "symmetry": "B1g", "kinetic_energy_and_motion": "Eu 100%"}, {"frequency_cm-1": 100, "symmetry": "Ag", "kinetic_energy_and_motion": "Eu 100%"}, {"frequency_cm-1": 113, "symmetry": "B2g", "kinetic_energy_and_motion": "Eu 100%"}, {"frequency_cm-1": 130, "symmetry": "B2g", "kinetic_energy_and_motion": "Eu 100%"}, {"frequency_cm-1": 661, "symmetry": "Ag", "kinetic_energy_and_motion": "H 100%; stretches Eu–H"}, {"frequency_cm-1": 667, "symmetry": "B1g", "kinetic_energy_and_motion": "H 100%; stretches Eu–H"}, {"frequency_cm-1": 703, "symmetry": "B3g", "kinetic_energy_and_motion": "H 100%; stretches Eu–H"}, {"frequency_cm-1": 715, "symmetry": "Ag", "kinetic_energy_and_motion": "H 100%"}, {"frequency_cm-1": 726, "symmetry": "B2g", "kinetic_energy_and_motion": "H 100%; stretches Eu–H"}, {"frequency_cm-1": 791, "symmetry": "B2g", "kinetic_energy_and_motion": "H 100%"}, {"frequency_cm-1": 892, "symmetry": "B2g", "kinetic_energy_and_motion": "H 100%"}, {"frequency_cm-1": 923, "symmetry": "Ag", "kinetic_energy_and_motion": "H 100%"}, {"frequency_cm-1": 976, "symmetry": "B1g", "kinetic_energy_and_motion": "H 100%"}, {"frequency_cm-1": 1006, "symmetry": "B3g", "kinetic_energy_and_motion": "H 100%"}, {"frequency_cm-1": 1016, "symmetry": "Ag", "kinetic_energy_and_motion": "H 100%; stretches Eu–H"}, {"frequency_cm-1": 1046, "symmetry": "B2g", "kinetic_energy_and_motion": "H 100%; stretches Eu–H"}], "optical_modes_by_where_symmetry_allows_them": {"Raman": "6Ag + 3B1g + 6B2g + 3B3g", "infrared": "5B1u + 2B2u + 5B3u", "neither Raman nor infrared": "3Au"}}, "structure": {"cell": {"a": 6.109, "b": 3.709, "c": 7.076}, "sites": [["Eu", "4c", 0.2418, 0.25, 0.115], ["H", "4c", 0.3568, 0.25, 0.4309], ["H", "4c", 0.4687, 0.25, 0.82]], "relaxed_in": "r²SCAN", "starting_structure": "a measured one, of the deuterated compound, from the Crystallography Open Database"}, "ground_state": {"method": "r²SCAN", "program": "dft", "energy_above_hull_meV_per_atom": 0, "magnetic_order": "ferromagnetic"}, "notes_on_the_results": {"notes": ["The lines' areas aren't calculated. The DFT code gives a magnet's only in a GGA, and in PBEsol without a U this one has no gap, or almost none.", "A separate calculation of its harmonic spectrum, by frozen waves, found no imaginary mode at its own wavevectors.", "The remaining notes are on the crystal's structure and ground state.", "Its volume ends 6% smaller than in the measured structure from which it began, which is beyond the usual error.", "Learned potentials relaxed some other structures of this formula and put them higher, and DFT didn't calculate them, so one may still be lower."]}, "run_times": {"this_property": ["r²SCAN finite-difference Γ-point phonons with their ground state (12 atoms, 240 k-points, spin-polarised): 3.1 min on 16 vCPUs (AMD EPYC).", "PBEsol single point (12 atoms, 60 k-points, spin-polarised): 15 s on 4 vCPUs (Intel Xeon).", "Together these used 50 vCPU-minutes."]}}